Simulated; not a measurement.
{"formula": "Cu2WO4", "space_group": "P-1", "property": "point defect", "of": {"defect": "F on O's site", "site": ["O", "2i", 0.489, 0.4536, 0.658]}, "method": {"name": "HSE06 supercell at one k-point, with the atoms held where r²SCAN left them after a search in PBEsol, and corrected for its size", "program": "VASP 6.6.1, with our DFT code for the band gap and the permittivities, and pydefect 0.10.1 for the correction", "known_error": "Twenty donors' levels were 0.13 eV from measured ones on average, but the eight deeper than 0.1 eV were 0.3 off and the worst 1.2."}, "notes": ["Only the nearest neighbours are listed, so longer bonds may be left out.", "The remaining notes are on the crystal's structure and ground state.", "r²SCAN binds monovalent Cu in oxides too weakly against divalent Cu and the metal, by about 0.1 eV for each Cu atom in our test against measurement. So it makes Cu₂O unstable against CuO and Cu, though the real one is stable.", "r²SCAN puts Cu's and Ag's filled d levels too high, so such a compound's gap is typically 0.8 to 1.5 eV too narrow, and can close."], "caution": "Some of these results are doubtful; see the notes after them.", "values": {"host_band_gap_eV": 2.34, "stable_charges": [1, 0, -1], "transition_levels": [{"charges": "+1/0", "above_valence_band_eV": 1.19, "below_conduction_band_eV": 1.15}, {"charges": "0/-1", "above_valence_band_eV": 1.93, "below_conduction_band_eV": 0.41}]}, "structure": {"cell": {"a": 5.861, "b": 7.89, "c": 8.142, "alpha": 110.19, "beta": 95.1, "gamma": 93}, "sites": [["Cu", "1a", 0, 0, 0], ["Cu", "1b", 0, 0, 0.5], ["Cu", "2i", 0.1283, 0.3617, 0.0481], ["Cu", "2i", 0.143, 0.2423, 0.3368], ["Cu", "2i", 0.2193, 0.7041, 0.4013], ["W", "2i", 0.3475, 0.638, 0.7747], ["W", "2i", 0.4913, 0.072, 0.8201], ["O", "2i", 0.1341, 0.6645, 0.6025], ["O", "2i", 0.1389, 0.5415, 0.8754], ["O", "2i", 0.2493, 0.0652, 0.6696], ["O", "2i", 0.2801, 0.8215, 0.2472], ["O", "2i", 0.2921, 0.9226, 0.9488], ["O", "2i", 0.4196, 0.2871, 0.0086], ["O", "2i", 0.4342, 0.1735, 0.2867], ["O", "2i", 0.489, 0.4536, 0.658]], "relaxed_in": "r²SCAN", "starting_structure": "a calculated one from the Materials Project"}, "ground_state": {"method": "r²SCAN", "program": "our DFT code", "energy_above_hull_meV_per_atom": 54, "magnetic_order": "none"}, "notes_on_the_results": {"notes": ["Charges from +1 to −1 were calculated, in a supercell of 84 atoms whose images lie 10.1 Å apart. There, at one mean-value k-point, away from Γ, VASP relaxed eleven defect structures with PBEsol, and then, with r²SCAN, the best at each charge that the defect held. A relaxation stops, often at its first step in the second functional, once it is predicted to gain under 4 meV more in the first or 8 meV in the second, and that gain is counted. One that runs out of steps may have up to 50 meV left. The size correction (after Kumagai and Oba) uses a static permittivity of 10.8 to 12.5 by axis. Of three sites it is on the one that is lowest at a charge of +1, by 0.40 and 0.47 eV in PBEsol. Its other charges were started only there, and on another site its levels may differ. Of the eight sites that O has, only three were calculated.", "VASP then ran HSE06 on three of the defect's structures and on the perfect cell, with the atoms held. Those are the states that were stable in r²SCAN or might become so, and the hybrid hasn't tested any other charge. The valence-band top is the perfect cell's highest level, moved by r²SCAN's step from its k-point to the true top, and the gap of 2.3 eV is HSE06's by our DFT code. These values leave out spin–orbit coupling, which narrows the ground state's gap by 0.05 eV.", "As the Fermi level rises through the gap, the defect's charge goes from +1 to 0, then −1. (+1/0) lies 1.19 eV above the valence-band top and 1.15 eV below the conduction-band bottom. (0/−1) lies 1.93 eV above the valence-band top and 0.41 eV below the conduction-band bottom.", "Counting from the valence-band top, the study from r²SCAN's energies, in the same gap, has (+1/0) at 1.40 eV; (0/−1) at 1.89 eV.", "At a charge of +1, it has 1 W at 1.91 Å, where O had 1 W at 1.74 Å. At a charge of 0, with one unpaired electron and 80% of the atoms' spin on one W, it has 1 W at 1.94 Å, where O had 1 W at 1.74 Å. At a charge of −1, it has 1 W at 1.96 Å, where O had 1 W at 1.74 Å.", "The remaining notes are on the crystal's structure and ground state.", "Learned potentials relaxed some other structures of this formula and put them higher, and DFT didn't calculate them, so one may still be lower."]}, "run_times": {"this_property": ["Our DFT code, r²SCAN single point (28 atoms, 36 k-points): 11 s on 16 vCPUs (AMD EPYC).", "Our DFT code, HSE06 single point with band energies (28 atoms, 48 k-points, bands at 4 k-points): 4.4 min on 32 vCPUs (AMD EPYC).", "Our DFT code, r²SCAN single point with band energies (28 atoms, 60 k-points, bands at 4 k-points): 11 s on 16 vCPUs (AMD EPYC).", "Our DFT code, r²SCAN DFPT Γ-point phonons, permittivity and Born charges with their ground state (28 atoms, 72 k-points, further k-points of its own for the field's response): 3.0 min on 16 vCPUs (AMD EPYC).", "pydefect, finite-size charge corrections, 12 runs: 2 to 4 s each on 4 vCPUs, summing to 33 s.", "Its runs, timed or not, include those on the perfect crystal, and the semilocal search for the defect's structures."]}}